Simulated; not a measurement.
{"formula": "Hf2AuGa3", "space_group": "Cm", "property": "Mössbauer parameters", "of": {"nucleus": "197Au"}, "method": {"name": "r²SCAN", "program": "dft", "known_error": "Those of linear gold(I) were 11 to 38% too small, and those of square-planar gold(III) up to 1.9 mm/s off, most of all where the measured one is near zero."}, "notes": ["Spin–orbit coupling is left out, which can move the gradients at and beside Hf and Au. In our tests it moved some heavy elements' by next to nothing, and Bi's in Bi₂Se₃ by over half.", "The line was fitted to shifts from −1.47 to +2.45 mm/s, so one outside that range may be further off."], "structure": {"cell": {"a": 10.115, "b": 4.107, "c": 6.583, "beta": 129.95}, "sites": [["Hf", "2a", 0, 0, 0], ["Hf", "2a", 0.1195, 0, 0.625], ["Au", "2a", 0.3957, 0, 0.214], ["Ga", "2a", 0.3993, 0, 0.6159], ["Ga", "2a", 0.7126, 0, 0.4268], ["Ga", "2a", 0.7124, 0, 0.013]], "relaxed_in": "r²SCAN", "starting_structure": "a guess, made by putting other elements into another crystal's structure, and relaxing or resizing it with learned potentials"}, "values": {"sites": {"Au": {"isomer_shift_mm_per_s": null, "quadrupole_splitting_mm_per_s": 1.67, "Vzz_1e21_V_per_m2": 15.2, "asymmetry": 0.45, "Vzz_axis": "at 69° to its shortest bond (to Ga)"}}}, "ground_state": {"method": "r²SCAN", "program": "dft", "energy_above_hull_meV_per_atom": null, "magnetic_order": "none"}, "notes_on_the_results": {"notes": ["The parameters are for atoms at rest. Velocities are for the γ ray of 77.3 keV. The splitting has the sign of eQVzz, for the ground level's tabulated quadrupole moment Q of +547 mb (Stone, IAEA, INDC(NDS)-0833, 2021).", "At Au the isomer shift comes out as +3.90 mm/s.", "By Löwdin's projections in the DFT code, Au's d orbitals hold 9.48 electrons, and dxy + dx²−y² − (dxz + dyz)/2 − dz² is −0.03, with z along the axis of Vzz. These counts move charge from anions to cations, so they compare only between sites with like neighbours, and to about 0.03 electron. A positive imbalance makes Vzz more positive, but uneven p orbitals, which aren't counted, often outweigh it.", "The isomer shift is against a source in Pt, from the density at the nucleus by a straight line that is fitted to the measured shifts of 12 sites. It misses those by nearly a fifth of their range, so the shift isn't given as a value.", "The remaining notes are on the crystal's structure and ground state.", "We don't give the energy above the hull, which is in doubt."]}, "run_times": {"this_property": ["r²SCAN single point with electric field gradients (6 atoms, 3,840 k-points): 65 s on 16 vCPUs (Intel Xeon).", "r²SCAN single point with electric field gradients on a coarser k-mesh as a check (6 atoms, 1,792 k-points): 98 s on 4 vCPUs (Intel Xeon).", "r²SCAN single point (6 atoms, 864 k-points): 43 s on 4 vCPUs (AMD EPYC).", "Together these used 27 vCPU-minutes."]}}